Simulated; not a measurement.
{"series": "Guests put into the same voids of amorphous Mo₃₆Si₁₈N₄₆", "what_changes": "the guest", "about": "These values are gathered from the members' own records, and the series may have further members that aren't given here. A pair of members is compared in the methods that have both. The methods disagree on it if two put it in opposite orders, each by more than any stated margin, and it's otherwise too close to tell if one is within that margin. Signs are counted likewise. A percentage is null where the mean size is within the margin. Agreement between methods doesn't show that they're right.", "quantities": [{"quantity": "the mean solution energy of an extra atom that was put into a void, against its element, in eV", "methods_and_checks": ["Plane-wave PAW DFT, on paths that a learned potential proposed, in cells of 100 to 120 atoms that learned potentials quenched. The other methods are single points on them, and PBEsol's and RPBE's are scaled to their own volumes. This missed its check. It rests on three loose measurements of Cu's activation energy, with a mark of 25% on average. The last probably includes the energy of solution, and our mean top over the element is 58% under it. We found no value that we could use for amorphous Ta–N, Ta–Si–N, Ti–Si–N, W–N or a carbide. In 32 scored cases in metallic glasses the same barrier was on average 53% off, and too low in all. So these single hops' barriers and rates shouldn't be taken for those of long-range diffusion. No solution energy was checked. Sites differ, so in nitrides and carbides a case's mean solution energy has a standard error of about 0.24 eV (34% of its typical size), and its mean barrier one of 0.23 eV (18%). In other hosts those are 0.16 eV (26%) and 0.18 eV (16%)."]}, {"quantity": "the mean barrier of the lowest single hop that was found from where it came to rest, in eV", "methods_and_checks": ["Plane-wave PAW DFT, on paths that a learned potential proposed, in cells of 100 to 120 atoms that learned potentials quenched. The other methods are single points on them, and PBEsol's and RPBE's are scaled to their own volumes. This missed its check. It rests on three loose measurements of Cu's activation energy, with a mark of 25% on average. The last probably includes the energy of solution, and our mean top over the element is 58% under it. We found no value that we could use for amorphous Ta–N, Ta–Si–N, Ti–Si–N, W–N or a carbide. In 32 scored cases in metallic glasses the same barrier was on average 53% off, and too low in all. So these single hops' barriers and rates shouldn't be taken for those of long-range diffusion. No solution energy was checked. Sites differ, so in nitrides and carbides a case's mean solution energy has a standard error of about 0.24 eV (34% of its typical size), and its mean barrier one of 0.23 eV (18%). In other hosts those are 0.16 eV (26%) and 0.18 eV (16%)."]}, {"quantity": "the mean energy at that hop's top, against the guest's element, in eV", "methods_and_checks": ["Plane-wave PAW DFT, on paths that a learned potential proposed, in cells of 100 to 120 atoms that learned potentials quenched. The other methods are single points on them, and PBEsol's and RPBE's are scaled to their own volumes. This missed its check. It rests on three loose measurements of Cu's activation energy, with a mark of 25% on average. The last probably includes the energy of solution, and our mean top over the element is 58% under it. We found no value that we could use for amorphous Ta–N, Ta–Si–N, Ti–Si–N, W–N or a carbide. In 32 scored cases in metallic glasses the same barrier was on average 53% off, and too low in all. So these single hops' barriers and rates shouldn't be taken for those of long-range diffusion. No solution energy was checked. Sites differ, so in nitrides and carbides a case's mean solution energy has a standard error of about 0.24 eV (34% of its typical size), and its mean barrier one of 0.23 eV (18%). In other hosts those are 0.16 eV (26%) and 0.18 eV (16%)."]}]}